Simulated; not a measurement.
{"series": "The Lu adatom on Al2Lu (C15)", "what_changes": "the face", "about": "These values are gathered from the members' own records, and the series may have further members that aren't given here. A pair of members is compared in the methods that have both. The methods disagree on it if two put it in opposite orders, each by more than any stated margin, and it's otherwise too close to tell if one is within that margin. Signs are counted likewise. A percentage is null where the mean size is within the margin. Agreement between methods doesn't show that they're right.", "quantities": [{"quantity": "its migration barrier in the easiest direction, in eV", "methods_and_checks": ["Plane-wave DFT, on the structures of each member's meta-GGA, which began from a learned potential's search. PBEsol and RPBE are single points. A migration barrier is the highest saddle of the lowest route found on which the defect advances without end, over the lowest form that has the same atoms, which needn't lie on that route. The faces are bare and relaxed, and are ideal cuts unless a note says otherwise. A plane's energy here is the mean of an ideal cut's two sides, so a single face of another plane can be lower. This method missed its lab check. The main method differed from 11 measured barriers of a metal's own adatom, on faces of Al, Cu, Ir, Rh and W, by 22% on average (9 too high), and gave no value for 1 more. Our limit for passing is 20%. Vacancies, formation energies and compounds' faces are unchecked."], "members": [{"member": "(100)", "note": "Its cell has 64 sites. In r²SCAN the Lu adatom on (100) rests at 0 K as Lu on Al's site and Al adatom, which is 0.53 eV lower, and its barrier counts from there. From the route's own lowest form its barrier is 0.55 eV in r²SCAN. In r²SCAN the Al adatom on (100) forms for under 0.15 eV, so in equilibrium this face wouldn't stay as it was cut. In r²SCAN the Lu vacancy on (100) forms for under 0.15 eV, so in equilibrium this face wouldn't stay as it was cut.", "r²SCAN": 1.09, "PBEsol": 0.99, "RPBE": 0.89}, {"member": "(110)", "note": "Its cell has 96 sites. In r²SCAN the Lu adatom on (110) rests at 0 K as Lu on Al's site and Al adatom, which is 0.32 eV lower, and its barrier counts from there. From the route's own lowest form its barrier is 1.50 eV in r²SCAN. The search found other magnetic states, lower by up to 0.13 eV in r²SCAN. Their energies are used, but their structures weren't relaxed again. r²SCAN tends to overstate metals' magnetism. In r²SCAN the Al adatom on (110) forms for under 0.15 eV, so in equilibrium this face wouldn't stay as it was cut.", "r²SCAN": 1.82, "PBEsol": 1.62, "RPBE": 1.56}, {"member": "(111)", "note": "Its cell has 60 sites.", "r²SCAN": 1.81, "PBEsol": 1.78, "RPBE": 1.53}], "agreement": {"margin": 0.05, "all methods": {"on_each_member's_sign": {"agree": 3, "disagree": 0}, "on_each_pair's_order": {"agree": 2, "disagree": 0, "too_close_to_tell": 1}}, "PBEsol against r²SCAN": {"on_each_member's_sign": {"agree": 3, "disagree": 0}, "on_each_pair's_order": {"agree": 2, "disagree": 0, "too_close_to_tell": 1}, "mean_difference": -0.11, "mean_absolute_difference_as_percent_of_the_mean_size": 7.0, "mean_absolute_difference_in_changes_between_members_as_percent_of_their_mean_size": 23.3}, "RPBE against r²SCAN": {"on_each_member's_sign": {"agree": 3, "disagree": 0}, "on_each_pair's_order": {"agree": 2, "disagree": 0, "too_close_to_tell": 1}, "mean_difference": -0.247, "mean_absolute_difference_as_percent_of_the_mean_size": 15.7, "mean_absolute_difference_in_changes_between_members_as_percent_of_their_mean_size": 11.0}}}, {"quantity": "its activation energy in the easiest direction, with its effective formation from the bulk at the exact composition, in eV", "methods_and_checks": ["Plane-wave DFT, on the structures of each member's meta-GGA, which began from a learned potential's search. PBEsol and RPBE are single points. A migration barrier is the highest saddle of the lowest route found on which the defect advances without end, over the lowest form that has the same atoms, which needn't lie on that route. The faces are bare and relaxed, and are ideal cuts unless a note says otherwise. A plane's energy here is the mean of an ideal cut's two sides, so a single face of another plane can be lower. This method missed its lab check. The main method differed from 11 measured barriers of a metal's own adatom, on faces of Al, Cu, Ir, Rh and W, by 22% on average (9 too high), and gave no value for 1 more. Our limit for passing is 20%. Vacancies, formation energies and compounds' faces are unchecked."], "members": [{"member": "(100)", "note": "Its cell has 64 sites. In r²SCAN the Lu adatom on (100) rests at 0 K as Lu on Al's site and Al adatom, which is 0.53 eV lower, and its barrier counts from there. From the route's own lowest form its barrier is 0.55 eV in r²SCAN. In r²SCAN the Al adatom on (100) forms for under 0.15 eV, so in equilibrium this face wouldn't stay as it was cut. In r²SCAN the Lu vacancy on (100) forms for under 0.15 eV, so in equilibrium this face wouldn't stay as it was cut.", "r²SCAN": 1.56, "PBEsol": 1.52, "RPBE": 1.32}, {"member": "(110)", "note": "Its cell has 96 sites. In r²SCAN the Lu adatom on (110) rests at 0 K as Lu on Al's site and Al adatom, which is 0.32 eV lower, and its barrier counts from there. From the route's own lowest form its barrier is 1.50 eV in r²SCAN. The search found other magnetic states, lower by up to 0.13 eV in r²SCAN. Their energies are used, but their structures weren't relaxed again. r²SCAN tends to overstate metals' magnetism. In r²SCAN the Al adatom on (110) forms for under 0.15 eV, so in equilibrium this face wouldn't stay as it was cut.", "r²SCAN": 2.29, "PBEsol": 2.21, "RPBE": 1.94}, {"member": "(111)", "note": "Its cell has 60 sites.", "r²SCAN": 2.32, "PBEsol": 2.22, "RPBE": 1.98}], "agreement": {"margin": 0.05, "all methods": {"on_each_member's_sign": {"agree": 3, "disagree": 0}, "on_each_pair's_order": {"agree": 2, "disagree": 0, "too_close_to_tell": 1}}, "PBEsol against r²SCAN": {"on_each_member's_sign": {"agree": 3, "disagree": 0}, "on_each_pair's_order": {"agree": 2, "disagree": 0, "too_close_to_tell": 1}, "mean_difference": -0.0733, "mean_absolute_difference_as_percent_of_the_mean_size": 3.6, "mean_absolute_difference_in_changes_between_members_as_percent_of_their_mean_size": 7.9}, "RPBE against r²SCAN": {"on_each_member's_sign": {"agree": 3, "disagree": 0}, "on_each_pair's_order": {"agree": 2, "disagree": 0, "too_close_to_tell": 1}, "mean_difference": -0.31, "mean_absolute_difference_as_percent_of_the_mean_size": 15.1, "mean_absolute_difference_in_changes_between_members_as_percent_of_their_mean_size": 14.5}}}]}